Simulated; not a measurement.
{"formula": "Hf2Se3S", "space_group": "P-3m1", "property": "lattice thermal conductivity", "of": {"temperature_K": 600}, "method": {"name": "the phonons' Boltzmann equation with three-phonon, four-phonon and isotope scattering, and wave-like tunnelling between branches, on forces from r²SCAN+rVV10", "program": "The DFT code, phono3py 4.13 and FourPhonon 1.3, with our own scripts for the force constants", "known_error": "In our test of r²SCAN+rVV10 near 300 K on 14 crystals of layers or chains, and none of molecules, it was typically a factor of 1.4 from the measured value, and mostly too high."}, "notes": ["Se and S are ordered here on sites with like surroundings, over which a real sample may mix them at random. The conductivity is the ordered model's. Scattering by disorder is left out, so the disordered alloy's may be several times lower, above all where it mixes unlike masses.", "The conductivity is a mean over directions, for the perfect lattice as it is at 0 K, whether or not that survives to this temperature.", "The force constants were fitted to the forces in 90 randomly displaced supercells, with Born charges found by perturbation theory with r²SCAN.", "Across weak bonds the value is the least sure: in three layered crystals, other random supercells moved it by 11 to 24%, and the ratio of the best direction to the worst by up to 37%.", "The strongest bonds set the cubic forces' share, which says little of a loosely held atom.", "The carriers' medians are weighted by the heat that each mode carries, and that of the free path needn't be the product of the other two. These medians follow whichever modes still carry the heat, so more scattering can raise them.", "The carriers' speed along a direction is only its part that way, and the figures that name no direction are of the mean.", "Branches are counted from the lowest at each wavevector.", "The phonons' mesh has 729 wavevectors, and a listed mode's share of the heat is that of all its equivalent wavevectors together. The modes nearest Γ also stand for the longer waves that the mesh misses, so their shares, and those of the lowest frequencies, depend on the mesh.", "Tunnelling between branches is in the conductivity, and is left out of the shares of the heat and of the medians.", "An element's sites are numbered in the order in which the structure lists them.", "Wavevectors q are in the reciprocal axes of the conventional cell.", "The values leave out spin–orbit coupling.", "The remaining notes are on the crystal's structure and ground state.", "With spin–orbit coupling a gap in r²SCAN+rVV10 is usually too narrow, so it needn't be nearer the real one than the gap without."], "caution": "Some of these results are doubtful; see the notes after them.", "values": {"conductivity_W_per_m_K": 3.6, "conductivity_by_axis_W_per_m_K": {"a": 4.8, "b": 4.8, "c": 1.1}, "isotopically_pure_conductivity_W_per_m_K": 3.6, "conductivity_in_100_nm_grains_W_per_m_K": 2.3, "conductivity_by_axis_within_one_100_nm_grain_W_per_m_K": {"a": 3.2, "b": 3.2, "c": 0.65}, "frequency_below_which_heat_is_carried_in_100_nm_grains_cm-1": {"50%": 45, "90%": 103}, "percent_of_heat_by_the_lowest_three_branches_in_100_nm_grains": 58, "lattice_thermal_diffusivity_mm2_per_s": 2.1, "isochoric_heat_capacity_MJ_per_m3_K": 1.66, "heat_carriers": {"median_free_path_nm": 41, "median_speed_km_per_s": 2.5, "median_lifetime_ps": 16, "percent_of_heat_capacity_that_carries_half_the_heat": 1.2}, "heat_carriers_along_the_best_direction": {"median_speed_km_per_s": 2.2, "median_lifetime_ps": 14, "percent_of_heat_capacity_that_carries_half_the_heat": 0.69}, "heat_carriers_along_the_worst_direction": {"median_speed_km_per_s": 1.2, "median_lifetime_ps": 40, "percent_of_heat_capacity_that_carries_half_the_heat": 0.22}, "frequency_below_which_heat_is_carried_cm-1": {"50%": 31, "90%": 93}, "percent_of_heat_by_frequency_cm-1": {"0 to 20": 15, "20 to 40": 42, "40 to 60": 15, "60 to 80": 11, "80 to 100": 10, "100 to 120": 4, "over 120": 3}, "percent_of_heat_by_branch": {"1": 20, "2": 19, "3": 32, "4": 0, "5": 0, "6": 5, "7 to 36": 24}, "modes_that_carry_the_most_heat": [{"branch": 3, "at": "q = (1/9, 0, 0)", "equivalent_wavevectors": 6, "frequency_cm-1": 25, "speed_km_per_s": 4.2, "lifetime_ps": 70, "percent_of_heat": 7.5}, {"branch": 3, "at": "q = (1/9, 0, 1/9)", "equivalent_wavevectors": 6, "frequency_cm-1": 25, "speed_km_per_s": 4.0, "lifetime_ps": 67, "percent_of_heat": 5.8}, {"branch": 3, "at": "q = (0, 1/9, 1/9)", "equivalent_wavevectors": 6, "frequency_cm-1": 27, "speed_km_per_s": 4.0, "lifetime_ps": 43, "percent_of_heat": 3.8}, {"branch": 2, "at": "q = (1/9, 0, 0)", "equivalent_wavevectors": 6, "frequency_cm-1": 16, "speed_km_per_s": 2.6, "lifetime_ps": 64, "percent_of_heat": 2.6}, {"branch": 2, "at": "q = (0, 1/9, 1/9)", "equivalent_wavevectors": 6, "frequency_cm-1": 16, "speed_km_per_s": 2.3, "lifetime_ps": 76, "percent_of_heat": 2.3}, {"branch": 3, "at": "q = (1/9, 1/9, 1/9)", "equivalent_wavevectors": 12, "frequency_cm-1": 43, "speed_km_per_s": 3.8, "lifetime_ps": 14, "percent_of_heat": 1.9}, {"branch": 3, "at": "q = (1/9, 0, 2/9)", "equivalent_wavevectors": 6, "frequency_cm-1": 29, "speed_km_per_s": 2.8, "lifetime_ps": 37, "percent_of_heat": 1.4}, {"branch": 1, "at": "q = (0, 1/9, 1/9)", "equivalent_wavevectors": 6, "frequency_cm-1": 14, "speed_km_per_s": 1.8, "lifetime_ps": 72, "percent_of_heat": 1.3}], "heat_capacity_weighted_anharmonic_linewidth_percent_of_frequency": 6.3, "cubic_forces_at_classical_thermal_displacements_percent_of_harmonic": 24, "four_phonon_percent_of_heat_carrying_phonons_scattering": 15, "tunnelling_percent_of_conductivity": 6}, "structure": {"cell": {"a": 7.438, "c": 6.157}, "sites": [["Hf", "1a", 0, 0, 0], ["Hf", "3e", 0.5, 0, 0], ["Se", "6i", 0.1664, 0.8336, 0.2564], ["S", "2d", "1/3", "2/3", 0.7757]], "relaxed_in": "r²SCAN+rVV10", "starting_structure": "a calculated one from the Alexandria database"}, "ground_state": {"method": "r²SCAN+rVV10", "program": "dft", "energy_above_hull_meV_per_atom": 3, "magnetic_order": "none"}, "notes_on_the_results": {"notes": ["The conductivity would be 19% higher without four-phonon scattering, and 3% lower in the relaxation-time approximation.", "Our own correction for the longest sound waves, which phono3py's mesh samples poorly, gives 11% of the conductivity.", "The grains' walls are taken to scatter every phonon. The conductivity in grains includes 0.22 W/(m K) of tunnelling, which was calculated again with the walls' scattering added to the modes' widths. The values by axis within one grain include tunnelling.", "Tunnelling isn't calculated again for the mean values without four-phonon scattering and with one isotope of each element, but is held at 0.22 W/(m K).", "By the fitted force constants, the lowest optical mode at Γ is 59 cm⁻¹, moving the atoms mostly along c, with 85% of its kinetic energy on Hf (85% on Hf2) and 13% on Se; and the lowest mode of the waves that double the cell, at A, is 21 cm⁻¹, moving the atoms mostly perpendicular to c, with 61% of its kinetic energy on Hf (45% on Hf2 and 16% on Hf1) and 35% on Se. Under 40 cm⁻¹ the fit can be off by tens of cm⁻¹, and can hide a weak instability. A mode can be low because its atoms are heavy, so these shares needn't show which atom is held most loosely.", "At 600 K its phonons are strongly damped. Heat then also shifts their frequencies, which is left out, and can change the value by a third or more.", "A separate calculation of its harmonic spectrum, by frozen waves, found no imaginary mode at its own wavevectors.", "The remaining notes are on the crystal's structure and ground state.", "At its size, the gap in r²SCAN+rVV10 is typically 20 to 40% too narrow, by our tests, and can be under half the real one."]}, "run_times": {"this_property": ["Drawing of randomly displaced supercells: 2 s on 4 vCPUs (AMD EPYC).", "r²SCAN+rVV10 single point, 94 runs: from 13 s (36 atoms, 9 k-points) to 49 s (60 atoms, 12 k-points) on 16 vCPUs, summing to 36 min.", "r²SCAN DFPT permittivity and Born charges with their ground state (12 atoms, 5×5×5 k-mesh, 252-point k-mesh for the density and further k-points of its own for the field's response): 99 s on 16 vCPUs (AMD EPYC).", "phono3py and FourPhonon, phonon Boltzmann transport with three-phonon scattering and randomly sampled four-phonon processes, after a fit of force constants to given forces (12 atoms, 729 three-phonon q-points): 4.5 min on 16 vCPUs (AMD EPYC).", "Together these used 11 vCPU-hours."]}}